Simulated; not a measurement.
{"formula": "Cu3S2", "space_group": "P-42_1m", "property": "magnetic moments under pressure", "method": {"name": "r²SCAN, from cells of slightly less and more volume with the shape and atoms relaxed, at 0 K", "program": "dft", "known_error": "In our tests of r²SCAN on three strongly magnetic metals, the net moment's fall with pressure was within 12% of the measured one in two of them, but three times too small in YFe₂, and in 29 crystals whose d ln m/d ln V was 1 or more, another meta-GGA found no magnetic order in half, and typically differed by a factor of two in the rest."}, "caution": "The crystal's structure or ground state is in some doubt; see the notes after the results.", "values": {"log_moment_slope_with_log_volume": 1.07, "hydrostatic_bulk_modulus_GPa": 101}, "structure": {"cell": {"a": 6.163, "c": 4.029}, "sites": [["Cu", "2a", 0, 0, 0], ["Cu", "4e", 0.1466, 0.6466, 0.2631], ["S", "4e", 0.276, 0.776, 0.7527]], "relaxed_in": "r²SCAN", "starting_structure": "a calculated one from the Alexandria database"}, "ground_state": {"method": "r²SCAN", "program": "dft", "energy_above_hull_meV_per_atom": 0, "magnetic_order": "ferromagnetic", "kind_of_order_is_decided_in_this_method": false}, "notes_on_the_results": {"notes": ["With 2% less and more volume (steps of 0.02 in ln V), and the shape and atoms relaxed, in the same magnetic order, the pressure changes by +2.12 and −1.92 GPa, which is a bulk modulus of 101 GPa. Each 1% of volume changes a by 0.33% and c by 0.33%.", "The integral of the spin density's size, which is 0.15 μB per atom, changes by −2.36% when squeezed and by +1.92% when stretched, so d ln m/d ln V is 1.07. The net moment changes by −0.015 and +0.012 μB per formula unit.", "The remaining notes are on the crystal's structure and ground state.", "The magnetic order is undecided, since a rougher run with opposed spins, which are slight within the atomic spheres, ended near or below parallel spins and wasn't followed up. DFT often gives a metal weak moments that the real one lacks, so this one's may not be real."]}, "run_times": {"this_property": ["r²SCAN relaxation in a fixed cell, 5 runs (10 atoms, 588 k-points, spin-polarised): from 20 s (1 step) to 36 s (4 steps) on 16 vCPUs (AMD EPYC), summing to 2.1 min."]}}